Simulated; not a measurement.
{"formula": "Rb(H2SeO3)(HSeO3)", "space_group": "P2_12_12_1", "property": "the gap in a hybrid made for molecules, with unscreened exchange at long range", "method": {"name": "a long-range corrected hybrid, starting from the crystal as relaxed in r²SCAN", "program": "dft", "settings": {"hybrid": "CAM-B3LYP"}, "run_in": "CAM-B3LYP", "as_run": ["The DFT code calculated the crystal as relaxed in r²SCAN, with no atom moved, in CAM-B3LYP, which has 19% exact exchange at short range and 65% at long range, with parameters fitted to molecules."], "in_general": "CAM-B3LYP (Yanai et al., 2004) and LC-ωPBE (Vydrov and Scuseria, 2006) lack a crystal's screening. Spin–orbit coupling and zero-point motion are left out. Allowing for those, in our tests CAM-B3LYP's gaps were 1 to 3 eV too wide in semiconductors and main-group oxides, and LC-ωPBE's 4 to 5, reaching 5 and 7 with partly filled d shells. CAM-B3LYP was within about 1 eV in alkali halides and alkaline-earth fluorides. The DFT code gives the levels and the moments. Our own scripts find the band edges, taking levels between the k-mesh's points from a like hybrid of shorter range."}, "notes": ["The DFT code calculated the crystal as relaxed in r²SCAN, with no atom moved, in CAM-B3LYP, which has 19% exact exchange at short range and 65% at long range, with parameters fitted to molecules."], "structure": {"cell": {"a": 5.941, "b": 6.268, "c": 17.84}, "sites": [["Rb", "4a", 0.016, 0.0224, 0.3341], ["H", "4a", 0.0269, 0.2485, 0.7174], ["H", "4a", 0.1502, 0.0416, 0.1375], ["H", "4a", 0.2275, 0.7041, 0.5158], ["Se", "4a", 0.0215, 0.9171, 0.9945], ["Se", "4a", 0.0378, 0.4476, 0.8557], ["O", "4a", 0.0276, 0.4461, 0.4129], ["O", "4a", 0.055, 0.72, 0.8311], ["O", "4a", 0.1742, 0.3234, 0.7879], ["O", "4a", 0.2053, 0.5654, 0.5444], ["O", "4a", 0.2389, 0.9025, 0.6773], ["O", "4a", 0.2437, 0.0721, 0.9769]], "relaxed_in": "r²SCAN", "starting_structure": "a measured one from the Crystallography Open Database"}, "values": {"band_gap_by_CAM-B3LYP_in_eV": 8.81}, "notes_on_the_results": {"notes": ["Band gap (CAM-B3LYP): 8.81 eV, indirect, from the zone-boundary point k = (0, 0.5, 0) to Γ. The least direct gap is 8.90 eV, at a point near k = (0, 0.44, 0). r²SCAN's own gap is 4.62 eV, and its least direct gap is 4.68 eV. Here k is in the reciprocal axes of the conventional cell."]}, "run_times": {"this_calculation": ["CAM-B3LYP single point (48 atoms, 12 k-points): 1.7 min on 32 vCPUs (AMD EPYC).", "The DFT code, double-range-separated hybrid single point with band energies (48 atoms, 12 k-points, bands at 7 k-points): 3.3 min on 32 vCPUs (AMD EPYC).", "Together these used 2.7 vCPU-hours."]}}